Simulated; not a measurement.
{"formula": "FrCaAlF6", "space_group": "Imma", "property": "relaxed structure and formation energy", "method": {"name": "r²SCAN", "program": "dft", "known_error": "On oxides and halides in our tests, it missed measured formation enthalpies by 0.07 eV per atom and volumes by 1% on average."}, "notes": ["A learned potential took the relaxation's first steps, and DFT finished it. No distortion of lower symmetry was looked for, except any that an order of spins or orbitals brings, so the crystal may be unstable against one.", "The values with spin–orbit coupling rest on a further run, with no atom moved. All the others leave it out.", "The hull is built from a list of measured and predicted phases of these elements, in the same method. Most of those were relaxed by a learned potential and then loosely by DFT, which in a few left the potential's cell as it was.", "A label such as F1 counts that element's sites, in the structure's order.", "Our list of phases has no other structure of this formula, so none was compared.", "Nearly all the compounds of Fr from which the hull is built are copies of like elements' compounds, so a missing competing phase is likelier than usual.", "Francium has no stable isotope, so this crystal is radioactive.", "The gap of a halide in r²SCAN is typically 25 to 35% too narrow, by our tests."], "structure": {"cell": {"a": 7.278, "b": 7.85, "c": 10.4}, "sites": [["Fr", "4e", 0, 0.25, 0.6072], ["Ca", "4a", 0, 0, 0], ["Al", "4c", 0.25, 0.25, 0.25], ["F", "4e", 0, 0.25, 0.2677], ["F", "4e", 0, 0.25, 0.902], ["F", "16j", 0.2334, 0.0884, 0.1281]], "relaxed_in": "r²SCAN", "before_relaxation": {"source": "a guess, made by putting other elements into another crystal's structure, with its cell estimated from like compounds, by learned potentials and a fit to DFT's volumes", "space_group": "Imma", "cell": {"a": 7.319, "b": 7.852, "c": 10.392}, "sites": [["Fr", "4e", 0, 0.25, 0.6066], ["Ca", "4a", 0, 0, 0], ["Al", "4c", 0.25, 0.25, 0.25], ["F", "4e", 0, 0.25, 0.2585], ["F", "4e", 0, 0.25, 0.8974], ["F", "16j", 0.2409, 0.0869, 0.1264]]}}, "values": {"formation_energy_eV_per_atom": -3.836, "energy_above_hull_meV_per_atom": 0, "band_gap_eV": 7.5, "gap_is_direct": false, "least_direct_gap_eV": 7.6, "density_g_per_cm3": 4.52, "volume_Å3_per_atom": 16.51, "magnetic_order": "none", "formation_energy_with_spin_orbit_eV_per_atom": -3.836, "band_gap_with_spin_orbit_eV": 7.44, "least_direct_gap_with_spin_orbit_eV": 7.49, "dimensions_of_bonding": 3, "is_polar": false, "nearest_neighbours_Å": {"Al–F": 1.8, "Ca–F": 2.21, "Fr–F": 3.07}, "neighbours": {"Fr": "12 F at 3.07 to 3.64 Å [6 more F at 4.14 to 4.18 Å]", "Ca": "6 F (2 at 2.21 and 4 at 2.27 Å) [CaF₆ octahedron, angles 83 to 97°]", "Al": "6 F (4 at 1.80 and 2 at 1.83 Å) [AlF₆ octahedron]", "F1": "2 Al at 1.83 Å (168° apart)", "F2": "2 Ca at 2.21 Å (125° apart) and 3 Fr (1 at 3.07 and 2 at 3.64 Å)", "F3": "1 Al at 1.80 Å, 1 Ca at 2.27 Å and 2 Fr at 3.30 and 3.37 Å"}, "shortest_distances_of_other_pairs_Å": {"Al–Al": 3.64, "Ca–Al": 3.73, "Ca–Ca": 3.93}, "lowest_mixture_of_other_formulas": [{"formula": "FrAlF4", "space_group": "Pnma", "share_of_atoms": 0.667, "formation_energy_eV_per_atom": -3.622, "structure_is_by_analogy": true}, {"formula": "CaF2", "space_group": "Fm-3m", "share_of_atoms": 0.333, "formation_energy_eV_per_atom": -4.245, "structure_is_from": "the Materials Project"}], "energy_above_that_mixture_meV_per_atom": -7}, "notes_on_the_results": {"notes": ["Through its 6 F, Ca shares corners with 2 Ca (Ca–F–Ca 125°) and 4 Al. Through its 6 F, Al shares corners with 4 Ca and 2 Al (Al–F–Al 168°). That count leaves out Fr.", "The formation energy is relative to bcc Fr (a calculated form, as the solid has never been made), fcc Ca, fcc Al and F₂ molecules.", "The relaxed crystal is itself among the listed phases, one built by analogy with a form of CsCaAlF₆.", "No moments survive from a start with parallel spins.", "The band gap is indirect, from the zone-boundary point k = (0, 0, 1) to Γ. The least direct gap lies at Γ. Here k is in the reciprocal axes of the conventional cell."]}, "run_times": {"relaxation_and_ground_state": ["The learned potential PET-MAD, first guess at the structure, which DFT may not use (18 atoms): 13 s on 4 vCPUs (AMD EPYC).", "r²SCAN single point, 3 runs (18 atoms): from 18 s (3×3×3 k-mesh) to 68 s (45 k-points, spin-polarised) on 4 vCPUs (Intel Xeon), summing to 2.2 min.", "r²SCAN relaxation (18 atoms, 45 k-points, 7 steps): 28 s on 16 vCPUs (AMD EPYC).", "r²SCAN single point with band energies (18 atoms, 45 k-points, bands at 55 k-points): 23 s on 16 vCPUs (Intel Xeon).", "r²SCAN single point with band energies (18 atoms, 45 k-points, bands at 8 k-points): 32 s on 4 vCPUs (Intel Xeon).", "r²SCAN+SOC single point with band energies (18 atoms, 3×3×3 k-mesh, bands at 11 k-points): 28 s on 16 vCPUs (AMD EPYC).", "Together these used 33 vCPU-minutes."]}}